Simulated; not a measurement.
{"formula": "HoAuSn", "space_group": "F-43m", "property": "vacancy", "of": {"defect": "Sn vacancy", "ends_as": "Au on Sn's site beside a vacancy of Au", "charge": 0}, "method": {"name": "r²SCAN supercell, relaxed in a fixed cell", "program": "our DFT code", "known_error": "In 25 pure metals the vacancy's energy was 0.3 eV from the measured one on average and up to 1.1 eV off, and five vacancies other than O's in compounds with a gap were 0.2 to 1.1 eV too low; no alloy or metallic compound was checked, and of magnetic compounds only two oxides, whose O vacancies were 0.3 and 0.9 eV too high."}, "notes": ["It is in a supercell of 60 atoms that repeats every 12.5 Å.", "The 4f electrons of Ho are held in the core, so a vacancy's electrons or holes can't change their number here. If they do in the real crystal, the vacancy takes less energy.", "In the compound the chemical potential of Sn is at most its element's, and wherever it is lower, the vacancy costs less by as much.", "This functional tends to spread holes that may really be localised, with a distortion and a deep level, and no starting structure was made to localise a single one.", "Only the neutral defect was calculated, though in a crystal with a gap a charged one may cost less.", "The values leave out spin–orbit coupling.", "The remaining notes are on the crystal's structure and ground state.", "Ho is calculated as trivalent, with its 4f electrons held in the core, so their moment and levels are left out. Its PAW file is pslibrary's, regenerated with an added f projector that was set by agreement with VASP.", "In an intermetallic compound, boride, carbide or silicide of a transition metal, the gap in r²SCAN can be too wide as well as too narrow.", "With spin–orbit coupling a gap in r²SCAN is usually too narrow, so it needn't be nearer the real one than the gap without.", "The ground state's values with spin–orbit coupling are our DFT code's without it, plus the changes that VASP finds in r²SCAN, since our DFT code can't add it with our PAW files that hold 4f electrons in the core."], "caution": "Some of these results are doubtful; see the notes after them.", "structure": {"cell": {"a": 6.657}, "sites": [["Ho", "4a", 0, 0, 0], ["Au", "4c", 0.25, 0.25, 0.25], ["Sn", "4b", 0.5, 0.5, 0.5]], "relaxed_in": "r²SCAN", "starting_structure": "a measured one from the Crystallography Open Database"}, "values": {"formation_energy_with_its_atom_put_in_its_element_eV": 2.73, "the_same_with_no_atom_moved_eV": 3.84, "element_as": "grey Sn (space group Fd-3m)", "change_of_net_moment_without_4f_moments_muB": 0.0}, "ground_state": {"method": "r²SCAN", "program": "our DFT code", "energy_above_hull_meV_per_atom": 0, "magnetic_order_without_4f_moments": "none"}, "notes_on_the_results": {"notes": ["Relaxing moves the nearest atoms: 4 Au by between 2.80 Å inwards and 0.06 Å outwards; 6 Ho by 0.08 to 0.18 Å inwards. One Au atom moves into the empty site and leaves its own, so the defect is an antisite beside a vacancy of Au. The distances that shorten by 0.4 Å or more, to under 3.6 Å, are 3 Au–Ho from 5.52 to 3.19 Å and 3 Au–Au from 4.71 to 2.91 Å.", "The crystal's gap in r²SCAN is 0.13 eV, and the vacancy leaves 2.0 holes in the valence band or near it. Electrons or holes crowd the band of so small a cell, and an estimate of that, 0.25 eV, has been taken off the energy. Even so, the vacancy's energy can lie 0.5 eV from a lone one's.", "One Sn lies 8.2 Å away, about as far as the supercell reaches, yet its bond to one Ho, which is 5.8 Å from the defect, goes from 3.33 to 3.47 Å. So the distortion may be that of the defect and its copies together, and a lone one's may differ. A learned potential (PET-OMat) gave DFT its first guess. It also pushed the atoms around this vacancy to look for other minima, and the lowest that it reached in that way led DFT to the form that counts. Such a search can miss a still lower one. Also relaxed: the same site from its first guess, 0.98 eV higher (its largest move is Au's 0.06 Å)."]}, "run_times": {"this_property": ["The learned potential PET-OMat, relaxations of a supercell with a vacancy (59 atoms, 1 defect position): 31 s on 16 vCPUs (AMD EPYC).", "Our DFT code, r²SCAN relaxation in a fixed cell, 4 runs (2×2×2 k-mesh): from 40 s (59 atoms, 4 steps) to 75 s (60 atoms, 5 steps) on 16 vCPUs, summing to 3.7 min.", "Our DFT code, r²SCAN single point, 8 runs (59 atoms): from 22 s (2×2×2 k-mesh) to 6.0 min (2×2×2 k-mesh, spin-polarised) on 16 vCPUs, summing to 17 min.", "Our DFT code, r²SCAN single point, 2 runs (3 atoms): 9 s (160 k-points) and 15 s (540 k-points) on 4 vCPUs (Intel Xeon).", "Together these used 5.8 vCPU-hours.", "Its runs, timed or not, include those on the perfect crystal, but not any shared ones behind its element's energy."]}}